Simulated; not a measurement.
{"material": "VPd₃ on diamond(110)", "family": "contacts to diamond", "design": {"semiconductor": "diamond", "face": "(110)", "contact": "VPd3", "termination": null}, "name": "VPd₃ on diamond(110)", "semiconductor": "diamond", "semiconductor_face": "(110)", "contact": "VPd3", "contact_structure": "relaxed from COD 2311010", "contact_space_group": "I4/mmm", "spin": "none, so any magnetic order is left out", "terminating_element": null, "segregated_element": null, "method": "Periodic cells of alternating semiconductor and contact, each with two interfaces and its own orientation of the contact, which takes the strain. The learned potential PET-MAD chose each cell's endings and arrangement. Our DFT code then relaxed all but the semiconductor's middle in r²SCAN (PAW, 480 eV). A barrier joins r²SCAN's Fermi level to the bulk's HSE06 band edges through the electrostatic potential in that middle, with spin–orbit coupling in the valence edge. It and the interface energy are means of the cell's two interfaces. The interface energy is against the bulk semiconductor and the strained contact, whose strain energy is the learned potential's, at the chemical potentials given, which are in the middle of any range that is left free, and against the pure element for any added atoms. That with no reservoir has each cell at the potentials that favour it least, of those that the two crystals allow. A relaxation has settled once its forces are under 0.12 eV/Å and the next step promises under 0.03 eV, or once they are under 0.35 eV/Å and two steps have gained under 0.03 eV.", "check_against_measurements": {"summary": "This method failed its comparison with measurements on such contacts. Against published hole barriers of 38 contacts on bare or terminated diamond, it was 0.62 eV off (root mean square), and 0.31 eV too high on average. The difference between two contacts or terminations was 0.66 eV off, which ties with the 0.67 eV of predicting none. Compounds and interface energies are unchecked. That comparison came before terminated faces were made to keep their order, and a rerun of most of those cases was no better. The calculated gap is 5.30 eV, against a measured 5.47 (as quoted by Baumann and Nemanich, Journal of Applied Physics 83, 2072, 1998). So these values are this method's, and aren't known to be a real contact's.", "properties": {}}, "notes": ["every interface is clean and at 0 K; the search lets the outer 3 to 4 Å of each crystal mix, which for a reactive metal can take up most or all of the contact, as that may be only 11 Å thick", "the search is short and can miss the lowest arrangement, and the barriers have no image lowering or band bending", "the k-mesh is shifted to leave out the zone's centre, so states at a band's very edge aren't sampled; a negative barrier means that the Fermi level lies in the band, and its size is rough", "VASP supplied the band edges' small steps from the k-mesh to the true extrema, and the spin–orbit shift"], "electron_barrier_eV": 4.08, "hole_barrier_eV": 1.22, "hse06_band_gap_eV": 5.3, "interface_energy_J_per_m2": 3.99, "interface_energy_with_no_reservoir_J_per_m2": 4.12, "values_are": "means over the cells", "cells_without_a_result": 0, "barrier_standard_error_eV": 0.07, "barrier_standard_error_is": "from the 0.14 eV by which such a contact's cells usually scatter", "chemical_potentials_against_the_elements_eV": {"C": 0.0, "V": -0.49, "Pd": -0.16}, "cells": [{"contact_face": "(112)", "contact_strains_percent": [6.5, -1.7], "area_angstrom2": 53.8, "formula": "C156Pd42V14", "electron_barrier_eV": 3.94, "hole_barrier_eV": 1.36, "interface_energy_J_per_m2": 3.82, "k_mesh": [6, 4, 1], "largest_force_eV_per_angstrom": 0.219, "relaxation_settled": true, "thickest_mixed_layer_angstrom": 0.0, "contact_atoms": 56, "contact_atoms_over_3.6_angstrom_from_the_semiconductors": 40, "structure_from_the_learned_potential": {"lattice_angstrom": [[5.035, 0.0, 0.0], [0.0, 10.682, 0.0], [1.399, 2.891, 32.02]], "species": ["V", "Pd", "V", "Pd", "Pd", "Pd", "Pd", "Pd", "Pd", "Pd", "Pd", "Pd", "V", "Pd", "Pd", "V", "C", "C", "C", "C", "C", "C", "C", "C", "C", "C", "C", "C", "C", "C", "C", "C", "C", "C", "C", "C", "C", "C", "C", "C", "C", "C", "C", "C", "C", "C", "C", "C", "C", "C", "C", "C", "C", "C", "C", "C", "C", "C", "C", "C", "C", "C", "C", "C", "C", "C", "C", "C", "C", "C", "C", "C", "C", "C", "C", "C", "C", "C", "C", "C", "C", "C", "C", "C", "C", "C", "C", "C", "C", "C", "C", "C", "C", "C", "C", "C", "C", "C", "C", "C", "C", "C", "C", "C", "C", "C", "C", "C", "C", "C", "C", "C", "C", "C", "C", "C", "C", "C", "C", "C", "C", "C", "C", "C", "C", "C", "C", "C", "C", "C", "C", "C", "C", "C", "C", "C", "C", "C", "C", "C", "C", "C", "C", "C", "C", "C", "C", "C", "C", "C", "C", "C", "C", "C", "C", "C", "C", "C", "C", "C", "C", "C", "C", "C", "C", "C", "C", "C", "C", "C", "C", "C", "V", "Pd", "Pd", "V", "Pd", "Pd", "Pd", "Pd", "Pd", "Pd", "Pd", "Pd", "Pd", "Pd", "V", "V", "V", "V", "Pd", "Pd", "Pd", "Pd", "Pd", "Pd", "V", "V", "Pd", "Pd", "Pd", "Pd", "Pd", "Pd", "V", "V", "Pd", "Pd", "Pd", "Pd", "Pd", "Pd"], "cartesian_positions_angstrom": [[0.701, 7.839, -12.367], [0.71, 5.242, -12.353], [0.91, 2.47, -12.283], [3.257, 3.966, -12.299], [3.416, 9.277, -12.272], [3.425, 1.27, -12.229], [0.869, 10.441, -12.124], [3.228, 6.612, -12.178], [5.011, 3.833, -10.243], [2.01, 8.184, -10.208], [5.069, 1.244, -10.086], [4.965, 6.489, -10.098], [2.519, 0.102, -10.037], [2.486, 2.656, -10.046], [4.561, 9.248, -9.744], [2.518, 5.322, -9.699], [1.23, 0.769, -8.176], [2.558, 7.085, -8.169], [5.036, 3.739, -8.164], [3.745, 0.79, -8.149], [2.511, 3.671, -8.14], [4.989, 10.632, -8.134], [3.745, 4.51, -8.12], [3.817, 7.953, -8.124], [0.024, 7.147, -8.119], [1.297, 7.897, -8.122], [1.289, 4.514, -8.117], [2.494, 10.67, -8.099], [5.029, 2.678, -7.009], [1.242, 1.795, -6.994], [3.768, 1.801, -6.986], [2.508, 2.661, -6.978], [1.273, 8.879, -6.928], [2.518, 9.743, -6.914], [3.776, 8.874, -6.901], [5.03, 9.735, -6.909], [0.007, 6.214, -6.897], [3.773, 5.37, -6.871], [1.277, 5.369, -6.874], [2.534, 6.235, -6.865], [1.26, 0.887, -5.686], [0.005, 3.554, -5.681], [3.774, 0.883, -5.678], [2.516, -0.01, -5.674], [2.514, 3.548, -5.672], [0.007, 10.678, -5.67], [3.777, 4.44, -5.652], [1.265, 4.447, -5.644], [1.26, 7.998, -5.642], [0.001, 7.11, -5.638], [3.781, 8.006, -5.632], [2.526, 7.122, -5.633], [0.003, 2.668, -4.415], [1.26, 1.776, -4.417], [2.518, 2.667, -4.414], [3.778, 1.778, -4.417], [2.518, 9.792, -4.402], [3.778, 8.905, -4.398], [5.037, 9.789, -4.404], [1.26, 8.904, -4.405], [0.003, 6.223, -4.389], [1.26, 5.339, -4.392], [3.778, 5.338, -4.392], [2.518, 6.227, -4.388], [0.0, 7.121, -3.147], [3.777, 4.451, -3.147], [0.0, 0.0, -3.147], [3.777, 8.011, -3.147], [0.0, 3.561, -3.147], [3.777, 0.89, -3.147], [2.518, 7.121, -3.147], [1.259, 4.451, -3.147], [2.518, 0.0, -3.147], [1.259, 8.011, -3.147], [2.518, 3.561, -3.147], [1.259, 0.89, -3.147], [1.259, 8.902, -1.888], [0.0, 6.231, -1.888], [1.259, 1.78, -1.888], [0.0, 9.792, -1.888], [1.259, 5.341, -1.888], [0.0, 2.67, -1.888], [3.777, 8.902, -1.888], [2.518, 6.231, -1.888], [3.777, 1.78, -1.888], [2.518, 9.792, -1.888], [3.777, 5.341, -1.888], [2.518, 2.67, -1.888], [2.518, 0.0, -0.629], [1.259, 8.011, -0.629], [2.518, 3.561, -0.629], [1.259, 0.89, -0.629], [2.518, 7.121, -0.629], [1.259, 4.451, -0.629], [0.0, 0.0, -0.629], [3.777, 8.011, -0.629], [0.0, 3.561, -0.629], [3.777, 0.89, -0.629], [0.0, 7.121, -0.629], [3.777, 4.451, -0.629], [3.777, 1.78, 0.629], [2.518, 9.792, 0.629], [3.777, 5.341, 0.629], [2.518, 2.67, 0.629], [3.777, 8.902, 0.629], [2.518, 6.231, 0.629], [1.259, 1.78, 0.629], [0.0, 9.792, 0.629], [1.259, 5.341, 0.629], [0.0, 2.67, 0.629], [1.259, 8.902, 0.629], [0.0, 6.231, 0.629], [0.0, 3.561, 1.888], [3.777, 0.89, 1.888], [0.0, 7.121, 1.888], [3.777, 4.451, 1.888], [0.0, 0.0, 1.888], [3.777, 8.011, 1.888], [2.518, 3.561, 1.888], [1.259, 0.89, 1.888], [2.518, 7.121, 1.888], [1.259, 4.451, 1.888], [2.518, 0.0, 1.888], [1.259, 8.011, 1.888], [1.259, 5.341, 3.147], [0.0, 2.67, 3.147], [1.259, 8.902, 3.147], [0.0, 6.231, 3.147], [1.259, 1.78, 3.147], [0.0, 9.792, 3.147], [3.777, 5.341, 3.147], [2.518, 2.67, 3.147], [3.777, 8.902, 3.147], [2.518, 6.231, 3.147], [3.777, 1.78, 3.147], [2.518, 9.792, 3.147], [3.771, 0.886, 4.39], [5.042, 3.551, 4.398], [2.514, 0.003, 4.392], [1.259, 0.89, 4.398], [2.515, 3.565, 4.398], [5.031, 0.01, 4.4], [3.781, 4.453, 4.406], [1.258, 4.456, 4.418], [3.77, 8.011, 4.422], [2.51, 7.116, 4.426], [1.247, 8.008, 4.41], [-0.004, 7.116, 4.423], [5.03, 2.636, 5.628], [3.761, 1.786, 5.618], [2.522, 2.65, 5.628], [1.262, 1.794, 5.65], [2.511, 9.802, 5.663], [3.769, 8.942, 5.671], [1.242, 8.949, 5.667], [5.016, 9.809, 5.682], [3.778, 5.343, 5.708], [2.51, 6.207, 5.73], [-0.002, 6.212, 5.721], [1.259, 5.328, 5.746], [5.02, 3.504, 6.857], [4.992, 0.117, 6.858], [2.484, 0.054, 6.871], [3.771, 8.004, 6.863], [1.241, 0.857, 6.867], [3.801, 4.348, 6.879], [2.56, 3.519, 6.881], [2.504, 7.214, 6.889], [1.266, 4.283, 6.909], [1.253, 8.036, 6.902], [3.737, 0.93, 6.906], [5.018, 7.213, 6.904], [3.861, 2.737, 8.442], [1.896, 9.449, 8.592], [4.222, 5.426, 8.735], [4.319, 8.018, 8.787], [1.452, 1.526, 8.841], [4.425, 10.561, 8.886], [1.87, 6.787, 8.897], [1.568, 4.2, 8.982], [3.333, 1.409, 10.893], [3.39, 4.062, 10.987], [0.87, 8.143, 10.979], [3.44, 6.758, 11.023], [3.281, 9.417, 11.019], [0.88, 2.764, 11.117], [0.817, 0.075, 11.047], [0.754, 5.459, 11.072], [2.41, 2.769, 13.166], [2.407, 8.099, 13.187], [2.424, 5.436, 13.184], [2.411, 0.131, 13.177], [4.922, 4.125, 13.244], [4.942, 9.459, 13.178], [4.963, 6.776, 13.214], [4.883, 1.418, 13.202], [4.001, 0.097, 15.364], [4.043, 5.439, 15.402], [4.074, 2.764, 15.438], [4.016, 8.126, 15.364], [1.522, 1.451, 15.38], [1.506, 6.792, 15.384], [1.567, 4.094, 15.399], [1.511, 9.438, 15.362], [0.597, 8.127, 17.581], [0.659, 2.782, 17.585], [0.557, 0.088, 17.544], [0.619, 5.452, 17.571], [3.122, 9.456, 17.552], [3.144, 4.09, 17.636], [3.089, 1.413, 17.597], [3.121, 6.75, 17.536]]}, "structure_relaxed_in_r2scan": {"lattice_angstrom": [[5.035, 0.0, 0.0], [0.0, 10.682, 0.0], [1.417, 3.171, 31.907]], "species": ["V", "Pd", "V", "Pd", "Pd", "Pd", "Pd", "Pd", "Pd", "Pd", "Pd", "Pd", "V", "Pd", "Pd", "V", "C", "C", "C", "C", "C", "C", "C", "C", "C", "C", "C", "C", "C", "C", "C", "C", "C", "C", "C", "C", "C", "C", "C", "C", "C", "C", "C", "C", "C", "C", "C", "C", "C", "C", "C", "C", "C", "C", "C", "C", "C", "C", "C", "C", "C", "C", "C", "C", "C", "C", "C", "C", "C", "C", "C", "C", "C", "C", "C", "C", "C", "C", "C", "C", "C", "C", "C", "C", "C", "C", "C", "C", "C", "C", "C", "C", "C", "C", "C", "C", "C", "C", "C", "C", "C", "C", "C", "C", "C", "C", "C", "C", "C", "C", "C", "C", "C", "C", "C", "C", "C", "C", "C", "C", "C", "C", "C", "C", "C", "C", "C", "C", "C", "C", "C", "C", "C", "C", "C", "C", "C", "C", "C", "C", "C", "C", "C", "C", "C", "C", "C", "C", "C", "C", "C", "C", "C", "C", "C", "C", "C", "C", "C", "C", "C", "C", "C", "C", "C", "C", "C", "C", "C", "C", "C", "C", "V", "Pd", "Pd", "V", "Pd", "Pd", "Pd", "Pd", "Pd", "Pd", "Pd", "Pd", "Pd", "Pd", "V", "V", "V", "V", "Pd", "Pd", "Pd", "Pd", "Pd", "Pd", "V", "V", "Pd", "Pd", "Pd", "Pd", "Pd", "Pd", "V", "V", "Pd", "Pd", "Pd", "Pd", "Pd", "Pd"], "cartesian_positions_angstrom": [[0.726, 7.733, -12.289], [0.691, 5.124, -12.291], [0.918, 2.396, -12.218], [3.22, 3.823, -12.234], [3.332, 9.149, -12.25], [3.429, 1.129, -12.224], [0.814, 10.322, -12.088], [3.257, 6.468, -12.176], [4.961, 3.696, -10.198], [2.058, 7.917, -10.168], [4.987, 1.101, -10.009], [4.899, 6.367, -10.03], [2.505, -0.094, -10.139], [2.408, 2.451, -9.976], [4.579, 9.117, -9.801], [2.436, 5.171, -9.755], [1.236, 0.81, -8.138], [2.545, 7.106, -8.131], [5.036, 3.705, -8.144], [3.764, 0.818, -8.12], [2.511, 3.64, -8.161], [5.008, 10.678, -8.102], [3.756, 4.48, -8.125], [3.81, 7.959, -8.108], [0.018, 7.15, -8.106], [1.289, 7.914, -8.11], [1.276, 4.487, -8.108], [2.505, 10.696, -8.126], [5.032, 2.68, -6.989], [1.247, 1.804, -6.978], [3.773, 1.812, -6.971], [2.51, 2.668, -6.961], [1.269, 8.896, -6.941], [2.52, 9.761, -6.933], [3.781, 8.894, -6.915], [5.037, 9.745, -6.924], [0.006, 6.211, -6.905], [3.78, 5.36, -6.896], [1.27, 5.364, -6.888], [2.532, 6.219, -6.89], [1.258, 0.887, -5.687], [-0.001, 3.561, -5.68], [3.776, 0.888, -5.684], [2.517, -0.005, -5.676], [2.518, 3.55, -5.67], [0.001, 10.68, -5.673], [3.776, 4.441, -5.657], [1.263, 4.44, -5.655], [1.266, 8.0, -5.659], [0.005, 7.119, -5.652], [3.78, 8.005, -5.649], [2.526, 7.12, -5.645], [0.001, 2.668, -4.416], [1.257, 1.776, -4.419], [2.518, 2.662, -4.409], [3.78, 1.778, -4.418], [2.518, 9.794, -4.405], [3.778, 8.905, -4.404], [5.038, 9.792, -4.406], [1.262, 8.904, -4.409], [0.004, 6.225, -4.397], [1.261, 5.334, -4.401], [3.779, 5.337, -4.401], [2.519, 6.225, -4.396], [0.0, 7.121, -3.147], [3.777, 4.451, -3.147], [0.0, 0.0, -3.147], [3.777, 8.011, -3.147], [0.0, 3.561, -3.147], [3.777, 0.89, -3.147], [2.518, 7.121, -3.147], [1.259, 4.451, -3.147], [2.518, 0.0, -3.147], [1.259, 8.011, -3.147], [2.518, 3.561, -3.147], [1.259, 0.89, -3.147], [1.259, 8.902, -1.888], [0.0, 6.231, -1.888], [1.259, 1.78, -1.888], [0.0, 9.792, -1.888], [1.259, 5.341, -1.888], [0.0, 2.67, -1.888], [3.777, 8.902, -1.888], [2.518, 6.231, -1.888], [3.777, 1.78, -1.888], [2.518, 9.792, -1.888], [3.777, 5.341, -1.888], [2.518, 2.67, -1.888], [2.518, 0.0, -0.629], [1.259, 8.011, -0.629], [2.518, 3.561, -0.629], [1.259, 0.89, -0.629], [2.518, 7.121, -0.629], [1.259, 4.451, -0.629], [0.0, 0.0, -0.629], [3.777, 8.011, -0.629], [0.0, 3.561, -0.629], [3.777, 0.89, -0.629], [0.0, 7.121, -0.629], [3.777, 4.451, -0.629], [3.777, 1.78, 0.629], [2.518, 9.792, 0.629], [3.777, 5.341, 0.629], [2.518, 2.67, 0.629], [3.777, 8.902, 0.629], [2.518, 6.231, 0.629], [1.259, 1.78, 0.629], [0.0, 9.792, 0.629], [1.259, 5.341, 0.629], [0.0, 2.67, 0.629], [1.259, 8.902, 0.629], [0.0, 6.231, 0.629], [0.0, 3.561, 1.888], [3.777, 0.89, 1.888], [0.0, 7.121, 1.888], [3.777, 4.451, 1.888], [0.0, 0.0, 1.888], [3.777, 8.011, 1.888], [2.518, 3.561, 1.888], [1.259, 0.89, 1.888], [2.518, 7.121, 1.888], [1.259, 4.451, 1.888], [2.518, 0.0, 1.888], [1.259, 8.011, 1.888], [1.259, 5.341, 3.147], [0.0, 2.67, 3.147], [1.259, 8.902, 3.147], [0.0, 6.231, 3.147], [1.259, 1.78, 3.147], [0.0, 9.792, 3.147], [3.777, 5.341, 3.147], [2.518, 2.67, 3.147], [3.777, 8.902, 3.147], [2.518, 6.231, 3.147], [3.777, 1.78, 3.147], [2.518, 9.792, 3.147], [3.769, 0.888, 4.402], [5.031, 3.566, 4.394], [2.51, 0.001, 4.398], [1.254, 0.889, 4.399], [2.512, 3.565, 4.405], [5.028, 0.003, 4.407], [3.769, 4.45, 4.407], [1.255, 4.451, 4.415], [3.772, 8.006, 4.406], [2.512, 7.113, 4.417], [1.254, 8.005, 4.414], [-0.001, 7.114, 4.415], [5.034, 2.662, 5.64], [3.773, 1.806, 5.653], [2.523, 2.662, 5.664], [1.262, 1.808, 5.649], [2.513, 9.781, 5.663], [3.773, 8.918, 5.663], [1.25, 8.928, 5.681], [5.027, 9.779, 5.686], [3.775, 5.346, 5.682], [2.508, 6.203, 5.708], [-0.01, 6.211, 5.698], [1.254, 5.34, 5.713], [5.046, 3.553, 6.848], [5.024, 0.093, 6.831], [2.497, 0.048, 6.845], [3.767, 7.998, 6.854], [1.26, 0.874, 6.842], [3.811, 4.405, 6.892], [2.558, 3.57, 6.89], [2.506, 7.2, 6.844], [1.276, 4.346, 6.884], [1.249, 7.979, 6.87], [3.768, 0.866, 6.842], [5.012, 7.163, 6.892], [4.043, 3.029, 8.558], [1.904, 9.696, 8.637], [4.282, 5.742, 8.65], [4.221, 8.295, 8.817], [1.58, 1.739, 8.726], [4.394, 10.952, 8.855], [1.812, 7.056, 8.825], [1.582, 4.42, 8.936], [3.333, 1.657, 10.9], [3.463, 4.306, 10.878], [0.884, 8.384, 10.979], [3.381, 6.998, 10.973], [3.365, 9.641, 10.954], [0.92, 2.966, 11.072], [0.782, 0.34, 10.995], [0.733, 5.684, 10.989], [2.427, 2.962, 13.139], [2.411, 8.3, 13.146], [2.399, 5.602, 13.09], [2.39, 0.3, 13.103], [4.899, 4.317, 13.184], [4.906, 9.659, 13.157], [4.935, 6.971, 13.141], [4.876, 1.619, 13.153], [3.984, 0.277, 15.307], [4.018, 5.62, 15.331], [4.085, 2.957, 15.404], [4.04, 8.293, 15.341], [1.532, 1.634, 15.3], [1.525, 6.969, 15.296], [1.568, 4.28, 15.326], [1.532, 9.618, 15.295], [0.608, 8.282, 17.519], [0.662, 2.946, 17.508], [0.522, 0.263, 17.443], [0.552, 5.641, 17.458], [3.087, 9.628, 17.504], [3.084, 4.265, 17.59], [3.045, 1.584, 17.525], [3.09, 6.921, 17.483]]}}, {"contact_face": "(101)", "contact_strains_percent": [6.5, 1.5], "area_angstrom2": 53.8, "formula": "C157Pd39V15", "electron_barrier_eV": 4.23, "hole_barrier_eV": 1.07, "interface_energy_J_per_m2": 3.98, "rough_electron_barriers_at_the_semiconductors_upper_and_lower_faces_from_the_field_in_its_middle_eV": [4.3, 4.15], "k_mesh": [6, 4, 1], "largest_force_eV_per_angstrom": 0.297, "relaxation_settled": true, "thickest_mixed_layer_angstrom": 0.0, "contact_atoms": 54, "contact_atoms_over_3.6_angstrom_from_the_semiconductors": 36, "structure_from_the_learned_potential": {"lattice_angstrom": [[5.035, 0.0, 0.0], [0.0, 10.682, 0.0], [0.214, 3.131, 31.913]], "species": ["Pd", "Pd", "Pd", "Pd", "Pd", "Pd", "Pd", "Pd", "Pd", "V", "V", "V", "C", "C", "C", "C", "C", "C", "C", "C", "C", "C", "C", "C", "C", "C", "C", "C", "C", "C", "C", "C", "C", "C", "C", "C", "C", "C", "C", "C", "C", "C", "C", "C", "C", "C", "C", "C", "C", "C", "C", "C", "C", "C", "C", "C", "C", "C", "C", "C", "C", "C", "C", "C", "C", "C", "C", "C", "C", "C", "C", "C", "C", "C", "C", "C", "C", "C", "C", "C", "C", "C", "C", "C", "C", "C", "C", "C", "C", "C", "C", "C", "C", "C", "C", "C", "C", "C", "C", "C", "C", "C", "C", "C", "C", "C", "C", "C", "C", "C", "C", "C", "C", "C", "C", "C", "C", "C", "C", "C", "C", "C", "C", "C", "C", "C", "C", "C", "C", "C", "C", "C", "C", "C", "C", "C", "C", "C", "C", "C", "C", "C", "C", "C", "C", "C", "C", "C", "C", "C", "C", "C", "C", "C", "C", "C", "C", "C", "C", "C", "C", "C", "C", "C", "C", "C", "C", "C", "C", "Pd", "Pd", "Pd", "V", "V", "V", "Pd", "Pd", "Pd", "Pd", "Pd", "Pd", "Pd", "Pd", "Pd", "V", "V", "V", "Pd", "Pd", "Pd", "Pd", "Pd", "Pd", "Pd", "Pd", "Pd", "V", "V", "V", "Pd", "Pd", "Pd", "Pd", "Pd", "Pd", "Pd", "Pd", "Pd", "V", "V", "V"], "cartesian_positions_angstrom": [[2.54, 8.518, -10.699], [4.268, 1.46, -10.658], [0.974, 5.097, -10.63], [3.484, 5.967, -10.013], [0.131, 9.636, -9.94], [1.907, 2.478, -9.87], [2.615, 10.674, -8.912], [4.733, 3.596, -8.81], [0.344, 7.248, -8.728], [0.047, 0.933, -8.344], [2.353, 4.485, -8.327], [2.72, 8.02, -8.322], [0.012, 9.808, -6.958], [2.502, 2.672, -6.96], [0.003, 6.165, -6.945], [2.517, 9.75, -6.921], [2.526, 6.246, -6.914], [1.268, 8.918, -6.917], [3.752, 5.364, -6.911], [3.775, 1.806, -6.906], [1.239, 1.826, -6.902], [5.01, 2.638, -6.891], [1.275, 5.375, -6.878], [3.788, 8.954, -6.885], [5.035, 7.129, -5.7], [2.51, 0.029, -5.694], [-0.008, 3.597, -5.686], [1.25, 8.017, -5.671], [0.003, 10.698, -5.675], [3.769, 0.894, -5.672], [2.519, 3.565, -5.669], [1.257, 0.904, -5.667], [3.769, 4.46, -5.661], [2.517, 7.154, -5.662], [1.262, 4.454, -5.656], [3.789, 8.02, -5.666], [1.26, 8.908, -4.406], [2.526, 9.792, -4.425], [0.007, 6.237, -4.421], [5.034, 2.681, -4.421], [3.778, 1.784, -4.405], [2.516, 2.666, -4.408], [3.784, 5.35, -4.399], [1.254, 1.787, -4.401], [1.264, 5.345, -4.4], [0.003, 9.799, -4.412], [2.524, 6.235, -4.41], [3.788, 8.903, -4.402], [0.0, 7.121, -3.147], [3.777, 4.451, -3.147], [0.0, 0.0, -3.147], [3.777, 8.011, -3.147], [0.0, 3.561, -3.147], [3.777, 0.89, -3.147], [2.518, 7.121, -3.147], [1.259, 4.451, -3.147], [2.518, 0.0, -3.147], [1.259, 8.011, -3.147], [2.518, 3.561, -3.147], [1.259, 0.89, -3.147], [1.259, 8.902, -1.888], [0.0, 6.231, -1.888], [1.259, 1.78, -1.888], [0.0, 9.792, -1.888], [1.259, 5.341, -1.888], [0.0, 2.67, -1.888], [3.777, 8.902, -1.888], [2.518, 6.231, -1.888], [3.777, 1.78, -1.888], [2.518, 9.792, -1.888], [3.777, 5.341, -1.888], [2.518, 2.67, -1.888], [2.518, 0.0, -0.629], [1.259, 8.011, -0.629], [2.518, 3.561, -0.629], [1.259, 0.89, -0.629], [2.518, 7.121, -0.629], [1.259, 4.451, -0.629], [0.0, 0.0, -0.629], [3.777, 8.011, -0.629], [0.0, 3.561, -0.629], [3.777, 0.89, -0.629], [0.0, 7.121, -0.629], [3.777, 4.451, -0.629], [3.777, 1.78, 0.629], [2.518, 9.792, 0.629], [3.777, 5.341, 0.629], [2.518, 2.67, 0.629], [3.777, 8.902, 0.629], [2.518, 6.231, 0.629], [1.259, 1.78, 0.629], [0.0, 9.792, 0.629], [1.259, 5.341, 0.629], [0.0, 2.67, 0.629], [1.259, 8.902, 0.629], [0.0, 6.231, 0.629], [0.0, 3.561, 1.888], [3.777, 0.89, 1.888], [0.0, 7.121, 1.888], [3.777, 4.451, 1.888], [0.0, 0.0, 1.888], [3.777, 8.011, 1.888], [2.518, 3.561, 1.888], [1.259, 0.89, 1.888], [2.518, 7.121, 1.888], [1.259, 4.451, 1.888], [2.518, 0.0, 1.888], [1.259, 8.011, 1.888], [1.259, 5.341, 3.147], [0.0, 2.67, 3.147], [1.259, 8.902, 3.147], [0.0, 6.231, 3.147], [1.259, 1.78, 3.147], [0.0, 9.792, 3.147], [3.777, 5.341, 3.147], [2.518, 2.67, 3.147], [3.777, 8.902, 3.147], [2.518, 6.231, 3.147], [3.777, 1.78, 3.147], [2.518, 9.792, 3.147], [3.779, 4.457, 4.405], [0.002, 3.562, 4.392], [3.782, 8.017, 4.412], [3.777, 0.889, 4.404], [1.269, 0.883, 4.405], [1.264, 4.45, 4.398], [2.525, 10.672, 4.406], [2.522, 7.128, 4.411], [2.522, 3.557, 4.402], [-0.0, 7.122, 4.412], [5.04, 0.002, 4.407], [1.259, 8.011, 4.409], [3.777, 5.347, 5.66], [0.012, 2.669, 5.642], [3.783, 1.79, 5.647], [1.26, 5.35, 5.646], [3.778, 8.906, 5.671], [1.267, 1.775, 5.658], [2.518, 2.671, 5.661], [2.518, 6.232, 5.662], [1.262, 8.897, 5.682], [2.515, 9.789, 5.668], [0.004, 6.24, 5.676], [0.005, 9.794, 5.674], [3.775, 4.434, 6.897], [5.032, 3.566, 6.886], [2.502, 3.582, 6.909], [1.249, 4.46, 6.9], [3.771, 0.907, 6.908], [2.529, 0.011, 6.93], [3.781, 7.988, 6.934], [2.523, 7.119, 6.943], [0.006, 7.13, 6.945], [1.273, 0.894, 6.949], [5.036, 0.033, 6.948], [1.272, 8.005, 6.973], [3.773, 5.3, 8.133], [3.789, 8.931, 8.143], [3.751, 1.832, 8.146], [5.022, 2.648, 8.142], [1.252, 1.851, 8.144], [1.273, 5.33, 8.158], [5.035, 9.757, 8.155], [2.54, 6.143, 8.176], [2.564, 9.804, 8.184], [2.513, 2.695, 8.185], [1.275, 8.989, 8.209], [5.028, 6.2, 8.206], [4.934, 7.006, 9.462], [3.456, 0.452, 9.652], [0.108, 4.068, 9.646], [2.844, 7.408, 9.808], [2.604, 4.52, 9.797], [0.139, 8.794, 9.972], [1.569, 1.983, 10.106], [0.729, 6.199, 11.153], [3.955, 2.528, 11.288], [2.3, 9.569, 11.362], [4.802, 0.046, 12.048], [1.471, 3.733, 12.105], [3.041, 7.18, 12.4], [0.532, 8.238, 12.914], [2.289, 1.128, 12.834], [4.081, 4.706, 12.863], [3.318, 9.353, 13.745], [4.933, 2.137, 13.678], [1.562, 5.717, 13.809], [4.26, 6.734, 14.726], [0.784, 10.36, 14.566], [2.482, 3.232, 14.564], [1.696, 7.886, 15.385], [3.327, 0.747, 15.374], [4.976, 4.229, 15.407], [4.196, 8.933, 16.223], [0.836, 1.787, 16.189], [2.468, 5.336, 16.21], [1.726, 9.96, 17.017], [3.413, 2.847, 17.038], [5.133, 6.393, 17.097], [2.646, 7.443, 17.908], [4.327, 0.356, 17.899], [0.948, 3.912, 17.93], [5.176, 8.512, 18.741], [1.801, 1.422, 18.697], [3.502, 4.968, 18.715], [2.643, 9.605, 19.455], [4.294, 2.471, 19.525], [1.005, 6.038, 19.584], [5.29, -0.073, 20.282], [1.863, 3.465, 20.355], [3.562, 7.03, 20.351]]}, "structure_relaxed_in_r2scan": {"lattice_angstrom": [[5.035, 0.0, 0.0], [0.0, 10.682, 0.0], [0.32, 2.983, 31.758]], "species": ["Pd", "Pd", "Pd", "Pd", "Pd", "Pd", "Pd", "Pd", "Pd", "V", "V", "V", "C", "C", "C", "C", "C", "C", "C", "C", "C", "C", "C", "C", "C", "C", "C", "C", "C", "C", "C", "C", "C", "C", "C", "C", "C", "C", "C", "C", "C", "C", "C", "C", "C", "C", "C", "C", "C", "C", "C", "C", "C", "C", "C", "C", "C", "C", "C", "C", "C", "C", "C", "C", "C", "C", "C", "C", "C", "C", "C", "C", "C", "C", "C", "C", "C", "C", "C", "C", "C", "C", "C", "C", "C", "C", "C", "C", "C", "C", "C", "C", "C", "C", "C", "C", "C", "C", "C", "C", "C", "C", "C", "C", "C", "C", "C", "C", "C", "C", "C", "C", "C", "C", "C", "C", "C", "C", "C", "C", "C", "C", "C", "C", "C", "C", "C", "C", "C", "C", "C", "C", "C", "C", "C", "C", "C", "C", "C", "C", "C", "C", "C", "C", "C", "C", "C", "C", "C", "C", "C", "C", "C", "C", "C", "C", "C", "C", "C", "C", "C", "C", "C", "C", "C", "C", "C", "C", "C", "Pd", "Pd", "Pd", "V", "V", "V", "Pd", "Pd", "Pd", "Pd", "Pd", "Pd", "Pd", "Pd", "Pd", "V", "V", "V", "Pd", "Pd", "Pd", "Pd", "Pd", "Pd", "Pd", "Pd", "Pd", "V", "V", "V", "Pd", "Pd", "Pd", "Pd", "Pd", "Pd", "Pd", "Pd", "Pd", "V", "V", "V"], "cartesian_positions_angstrom": [[2.501, 8.662, -10.585], [4.208, 1.621, -10.58], [1.154, 5.152, -10.492], [3.68, 6.123, -10.116], [0.117, 9.796, -9.87], [1.781, 2.524, -9.787], [2.613, 10.777, -8.793], [4.674, 3.788, -8.711], [0.448, 7.393, -8.646], [0.001, 1.004, -8.301], [2.302, 4.594, -8.353], [2.885, 7.899, -8.306], [0.008, 9.81, -6.954], [2.499, 2.699, -6.957], [0.023, 6.187, -6.938], [2.517, 9.729, -6.946], [2.55, 6.22, -6.936], [1.245, 8.912, -6.92], [3.799, 5.348, -6.908], [3.748, 1.829, -6.892], [1.265, 1.844, -6.901], [5.015, 2.654, -6.925], [1.274, 5.375, -6.855], [3.804, 8.955, -6.885], [5.054, 7.126, -5.687], [2.513, 0.014, -5.692], [0.002, 3.573, -5.67], [1.265, 8.008, -5.675], [0.008, 10.692, -5.676], [3.769, 0.888, -5.679], [2.519, 3.57, -5.667], [1.263, 0.897, -5.682], [3.784, 4.443, -5.666], [2.532, 7.129, -5.667], [1.266, 4.45, -5.654], [3.8, 8.004, -5.669], [1.264, 8.903, -4.407], [2.522, 9.791, -4.418], [0.008, 6.235, -4.413], [5.038, 2.666, -4.412], [3.776, 1.777, -4.404], [2.524, 2.671, -4.407], [3.789, 5.343, -4.405], [1.265, 1.782, -4.404], [1.259, 5.338, -4.397], [0.004, 9.794, -4.411], [2.525, 6.225, -4.405], [3.784, 8.9, -4.408], [0.0, 7.121, -3.147], [3.777, 4.451, -3.147], [0.0, 0.0, -3.147], [3.777, 8.011, -3.147], [0.0, 3.561, -3.147], [3.777, 0.89, -3.147], [2.518, 7.121, -3.147], [1.259, 4.451, -3.147], [2.518, 0.0, -3.147], [1.259, 8.011, -3.147], [2.518, 3.561, -3.147], [1.259, 0.89, -3.147], [1.259, 8.902, -1.888], [0.0, 6.231, -1.888], [1.259, 1.78, -1.888], [0.0, 9.792, -1.888], [1.259, 5.341, -1.888], [0.0, 2.67, -1.888], [3.777, 8.902, -1.888], [2.518, 6.231, -1.888], [3.777, 1.78, -1.888], [2.518, 9.792, -1.888], [3.777, 5.341, -1.888], [2.518, 2.67, -1.888], [2.518, 0.0, -0.629], [1.259, 8.011, -0.629], [2.518, 3.561, -0.629], [1.259, 0.89, -0.629], [2.518, 7.121, -0.629], [1.259, 4.451, -0.629], [0.0, 0.0, -0.629], [3.777, 8.011, -0.629], [0.0, 3.561, -0.629], [3.777, 0.89, -0.629], [0.0, 7.121, -0.629], [3.777, 4.451, -0.629], [3.777, 1.78, 0.629], [2.518, 9.792, 0.629], [3.777, 5.341, 0.629], [2.518, 2.67, 0.629], [3.777, 8.902, 0.629], [2.518, 6.231, 0.629], [1.259, 1.78, 0.629], [0.0, 9.792, 0.629], [1.259, 5.341, 0.629], [0.0, 2.67, 0.629], [1.259, 8.902, 0.629], [0.0, 6.231, 0.629], [0.0, 3.561, 1.888], [3.777, 0.89, 1.888], [0.0, 7.121, 1.888], [3.777, 4.451, 1.888], [0.0, 0.0, 1.888], [3.777, 8.011, 1.888], [2.518, 3.561, 1.888], [1.259, 0.89, 1.888], [2.518, 7.121, 1.888], [1.259, 4.451, 1.888], [2.518, 0.0, 1.888], [1.259, 8.011, 1.888], [1.259, 5.341, 3.147], [0.0, 2.67, 3.147], [1.259, 8.902, 3.147], [0.0, 6.231, 3.147], [1.259, 1.78, 3.147], [0.0, 9.792, 3.147], [3.777, 5.341, 3.147], [2.518, 2.67, 3.147], [3.777, 8.902, 3.147], [2.518, 6.231, 3.147], [3.777, 1.78, 3.147], [2.518, 9.792, 3.147], [3.774, 4.453, 4.399], [0.0, 3.563, 4.398], [3.776, 8.008, 4.41], [3.774, 0.882, 4.398], [1.26, 0.888, 4.41], [1.259, 4.453, 4.4], [2.514, 10.675, 4.409], [2.51, 7.128, 4.412], [2.515, 3.56, 4.406], [0.002, 7.122, 4.412], [5.038, -0.005, 4.412], [1.254, 8.02, 4.419], [3.775, 5.341, 5.657], [-0.001, 2.66, 5.645], [3.776, 1.777, 5.647], [1.258, 5.342, 5.66], [3.775, 8.893, 5.676], [1.26, 1.78, 5.666], [2.517, 2.665, 5.663], [2.516, 6.229, 5.668], [1.26, 8.899, 5.696], [2.519, 9.785, 5.676], [0.002, 6.231, 5.667], [-0.002, 9.786, 5.681], [3.778, 4.43, 6.894], [5.031, 3.557, 6.892], [2.509, 3.578, 6.916], [1.251, 4.444, 6.91], [3.776, 0.899, 6.911], [2.528, 0.02, 6.929], [3.778, 7.978, 6.957], [2.52, 7.105, 6.962], [0.008, 7.12, 6.938], [1.268, 0.885, 6.946], [5.038, 0.03, 6.939], [1.271, 8.002, 6.988], [3.782, 5.282, 8.137], [3.787, 8.947, 8.123], [3.756, 1.832, 8.12], [5.032, 2.638, 8.125], [1.259, 1.836, 8.129], [1.254, 5.321, 8.159], [5.024, 9.777, 8.143], [2.538, 6.127, 8.205], [2.559, 9.8, 8.167], [2.518, 2.688, 8.178], [1.268, 8.993, 8.195], [5.021, 6.193, 8.187], [4.897, 7.007, 9.441], [3.532, 0.461, 9.656], [0.147, 4.069, 9.634], [2.857, 7.308, 9.927], [2.618, 4.464, 9.825], [0.157, 8.783, 9.954], [1.565, 1.936, 10.103], [0.583, 6.218, 11.158], [3.93, 2.592, 11.276], [2.31, 9.594, 11.378], [4.832, 0.166, 12.023], [1.448, 3.77, 12.093], [2.845, 7.197, 12.547], [0.346, 8.338, 12.788], [2.305, 1.171, 12.814], [4.068, 4.73, 12.899], [3.317, 9.458, 13.734], [4.936, 2.197, 13.672], [1.464, 5.616, 13.793], [4.349, 6.752, 14.724], [0.755, 10.41, 14.52], [2.447, 3.235, 14.549], [1.783, 7.956, 15.199], [3.293, 0.742, 15.406], [4.901, 4.244, 15.471], [4.273, 8.944, 16.219], [0.812, 1.807, 16.166], [2.4, 5.403, 16.119], [1.691, 9.932, 16.956], [3.417, 2.827, 16.999], [5.204, 6.51, 17.069], [2.621, 7.484, 17.823], [4.405, 0.343, 17.899], [1.057, 3.903, 17.905], [5.106, 8.5, 18.855], [1.874, 1.442, 18.633], [3.601, 4.997, 18.558], [2.59, 9.645, 19.366], [4.347, 2.493, 19.461], [1.081, 6.031, 19.509], [5.4, 0.031, 20.239], [1.97, 3.47, 20.277], [3.566, 6.93, 20.23]]}}, {"contact_face": "(103)", "contact_strains_percent": [5.6, -4.4], "area_angstrom2": 53.8, "formula": "C156Pd36V14", "electron_barrier_eV": 4.05, "hole_barrier_eV": 1.25, "interface_energy_J_per_m2": 4.12, "k_mesh": [4, 4, 1], "largest_force_eV_per_angstrom": 0.261, "relaxation_settled": true, "thickest_mixed_layer_angstrom": 0.0, "contact_atoms": 50, "contact_atoms_over_3.6_angstrom_from_the_semiconductors": 32, "structure_from_the_learned_potential": {"lattice_angstrom": [[2.518, 7.121, 0.0], [-7.553, 0.0, 0.0], [-0.314, -0.853, 30.435]], "species": ["Pd", "Pd", "Pd", "Pd", "V", "Pd", "Pd", "Pd", "Pd", "V", "Pd", "Pd", "V", "V", "C", "C", "C", "C", "C", "C", "C", "C", "C", "C", "C", "C", "C", "C", "C", "C", "C", "C", "C", "C", "C", "C", "C", "C", "C", "C", "C", "C", "C", "C", "C", "C", "C", "C", "C", "C", "C", "C", "C", "C", "C", "C", "C", "C", "C", "C", "C", "C", "C", "C", "C", "C", "C", "C", "C", "C", "C", "C", "C", "C", "C", "C", "C", "C", "C", "C", "C", "C", "C", "C", "C", "C", "C", "C", "C", "C", "C", "C", "C", "C", "C", "C", "C", "C", "C", "C", "C", "C", "C", "C", "C", "C", "C", "C", "C", "C", "C", "C", "C", "C", "C", "C", "C", "C", "C", "C", "C", "C", "C", "C", "C", "C", "C", "C", "C", "C", "C", "C", "C", "C", "C", "C", "C", "C", "C", "C", "C", "C", "C", "C", "C", "C", "C", "C", "C", "C", "C", "C", "C", "C", "C", "C", "C", "C", "C", "C", "C", "C", "C", "C", "C", "C", "C", "C", "C", "C", "V", "V", "Pd", "Pd", "V", "Pd", "Pd", "Pd", "Pd", "V", "Pd", "Pd", "Pd", "Pd", "Pd", "Pd", "V", "V", "Pd", "Pd", "Pd", "Pd", "Pd", "Pd", "V", "V", "Pd", "Pd", "Pd", "Pd", "Pd", "Pd", "V", "V", "Pd", "Pd"], "cartesian_positions_angstrom": [[-0.263, 5.646, -12.64], [-1.667, 2.431, -12.329], [-6.496, 1.436, -12.149], [-5.015, 4.979, -12.05], [-3.67, 0.757, -11.775], [-1.06, 0.082, -11.21], [0.328, 3.712, -11.019], [-2.935, 6.855, -10.243], [-4.975, 2.637, -10.178], [-2.719, 4.351, -10.048], [-0.41, 5.944, -9.84], [-2.55, 1.81, -9.788], [-5.14, 5.306, -9.621], [0.151, 1.659, -9.618], [-1.248, 4.411, -8.223], [0.001, 3.526, -8.214], [-5.053, 0.107, -8.184], [-2.517, 3.606, -8.168], [-5.036, 3.592, -8.164], [2.498, 7.104, -8.155], [1.256, 4.393, -8.148], [-3.786, 4.439, -8.149], [-2.537, 0.018, -8.121], [-1.26, 0.84, -8.123], [-3.756, 0.858, -8.124], [-6.332, 0.876, -8.104], [-2.515, 6.227, -6.965], [-1.267, 5.335, -6.959], [-5.038, 2.656, -6.937], [-3.777, 1.803, -6.934], [-2.519, 2.664, -6.931], [-0.006, 2.663, -6.914], [-0.016, 6.202, -6.922], [-3.769, 5.356, -6.922], [1.237, 5.325, -6.912], [-1.262, 1.786, -6.905], [-5.05, 6.202, -6.917], [-6.304, 1.788, -6.898], [-2.522, 3.562, -5.669], [-1.271, 4.451, -5.676], [-2.513, 7.123, -5.675], [-5.036, 3.559, -5.661], [-0.014, 3.564, -5.663], [-3.771, 0.886, -5.664], [-0.001, 7.106, -5.655], [-3.778, 4.454, -5.663], [-7.565, -0.009, -5.66], [1.253, 4.441, -5.658], [-6.299, 0.885, -5.652], [-1.269, 0.887, -5.65], [-2.52, 2.671, -4.408], [-1.265, 5.341, -4.415], [-2.518, 6.233, -4.414], [-3.778, 1.779, -4.407], [-5.039, 6.229, -4.4], [-0.004, 6.225, -4.398], [-3.775, 5.343, -4.404], [1.256, 5.334, -4.403], [-5.038, 2.664, -4.402], [-0.006, 2.666, -4.408], [-6.298, 1.779, -4.402], [-1.264, 1.78, -4.398], [-2.518, 0.0, -3.147], [-1.259, 4.451, -3.147], [-2.518, 3.561, -3.147], [-3.777, 0.89, -3.147], [-7.553, 0.0, -3.147], [1.259, 4.451, -3.147], [0.0, 3.561, -3.147], [-1.259, 0.89, -3.147], [-5.036, 0.0, -3.147], [-3.777, 4.451, -3.147], [-5.036, 3.561, -3.147], [-6.294, 0.89, -3.147], [-1.259, 1.78, -1.888], [0.0, 6.231, -1.888], [-1.259, 5.341, -1.888], [-2.518, 2.67, -1.888], [-6.294, 1.78, -1.888], [-5.036, 6.231, -1.888], [1.259, 5.341, -1.888], [0.0, 2.67, -1.888], [-3.777, 1.78, -1.888], [-2.518, 6.231, -1.888], [-3.777, 5.341, -1.888], [-5.036, 2.67, -1.888], [0.0, 3.561, -0.629], [-1.259, 0.89, -0.629], [-2.518, 0.0, -0.629], [-1.259, 4.451, -0.629], [-5.036, 3.561, -0.629], [-6.294, 0.89, -0.629], [0.0, 0.0, -0.629], [1.259, 4.451, -0.629], [-2.518, 3.561, -0.629], [-3.777, 0.89, -0.629], [-5.036, 0.0, -0.629], [-3.777, 4.451, -0.629], [1.259, 5.341, 0.629], [0.0, 2.67, 0.629], [-1.259, 1.78, 0.629], [0.0, 6.231, 0.629], [-3.777, 5.341, 0.629], [-5.036, 2.67, 0.629], [-6.294, 1.78, 0.629], [-5.036, 6.231, 0.629], [-1.259, 5.341, 0.629], [-2.518, 2.67, 0.629], [-3.777, 1.78, 0.629], [-2.518, 6.231, 0.629], [-7.553, 0.0, 1.888], [1.259, 4.451, 1.888], [0.0, 3.561, 1.888], [-1.259, 0.89, 1.888], [-5.036, 0.0, 1.888], [-3.777, 4.451, 1.888], [-5.036, 3.561, 1.888], [-6.294, 0.89, 1.888], [-2.518, 0.0, 1.888], [-1.259, 4.451, 1.888], [-2.518, 3.561, 1.888], [-3.777, 0.89, 1.888], [-6.294, 1.78, 3.147], [-5.036, 6.231, 3.147], [1.259, 5.341, 3.147], [0.0, 2.67, 3.147], [-3.777, 1.78, 3.147], [-2.518, 6.231, 3.147], [-3.777, 5.341, 3.147], [-5.036, 2.67, 3.147], [-1.259, 1.78, 3.147], [0.0, 6.231, 3.147], [-1.259, 5.341, 3.147], [-2.518, 2.67, 3.147], [-7.55, 0.002, 4.395], [-6.289, 0.893, 4.401], [0.004, 3.566, 4.399], [-2.518, -0.002, 4.402], [-1.258, 0.892, 4.404], [-5.03, 0.002, 4.404], [1.266, 4.446, 4.406], [-3.775, 4.452, 4.416], [-2.523, 3.558, 4.404], [-1.259, 4.445, 4.411], [-3.776, 0.89, 4.42], [-5.026, 3.561, 4.419], [0.014, 6.22, 5.648], [-5.032, 6.231, 5.654], [0.012, 2.69, 5.657], [-1.253, 1.805, 5.662], [1.268, 5.341, 5.664], [-6.289, 1.808, 5.664], [-2.53, 2.658, 5.666], [-3.772, 5.353, 5.674], [-2.511, 6.212, 5.676], [-1.254, 5.352, 5.684], [-5.035, 2.674, 5.702], [-3.783, 1.78, 5.716], [-2.482, 0.013, 6.855], [-6.28, 0.87, 6.863], [-5.055, 0.036, 6.863], [-0.004, 0.05, 6.872], [0.003, 3.618, 6.894], [-2.502, 3.57, 6.9], [-1.243, 0.909, 6.906], [-3.769, 4.411, 6.91], [-1.256, 4.419, 6.915], [-3.76, 0.783, 6.935], [1.262, 4.485, 6.969], [-5.038, 3.603, 6.967], [1.117, 6.337, 8.361], [-1.146, 2.692, 8.37], [-3.713, 6.208, 8.517], [-5.888, 2.037, 8.594], [-3.614, 3.656, 8.785], [-1.317, 5.353, 8.936], [-3.355, 1.147, 8.997], [0.926, 4.275, 9.759], [-0.176, 0.767, 9.986], [-5.129, 0.104, 10.527], [-1.262, 3.009, 10.805], [0.221, 6.555, 10.902], [-4.564, 5.474, 11.004], [-6.012, 2.358, 11.389], [-3.414, 1.694, 11.77], [-2.003, 5.235, 11.913], [0.555, 4.491, 12.42], [-0.663, 1.021, 12.483], [-4.28, 3.819, 13.092], [-5.648, 0.23, 12.997], [-1.66, 3.077, 13.499], [-0.434, 6.829, 13.514], [-6.56, 2.471, 14.09], [-5.38, 6.072, 13.887], [-2.654, 5.356, 14.606], [-3.94, 1.789, 14.582], [-0.031, 4.675, 15.093], [-1.212, 1.072, 15.29], [-4.935, 4.071, 15.693], [-6.159, 0.322, 15.673], [-2.31, 3.328, 16.1], [-0.954, 6.912, 16.181], [1.606, 6.133, 16.72], [0.418, 2.65, 16.756], [-3.182, 5.449, 17.414], [-4.575, 1.908, 17.281]]}, "structure_relaxed_in_r2scan": {"lattice_angstrom": [[2.518, 7.121, 0.0], [-7.553, 0.0, 0.0], [-0.388, -0.885, 30.334]], "species": ["Pd", "Pd", "Pd", "Pd", "V", "Pd", "Pd", "Pd", "Pd", "V", "Pd", "Pd", "V", "V", "C", "C", "C", "C", "C", "C", "C", "C", "C", "C", "C", "C", "C", "C", "C", "C", "C", "C", "C", "C", "C", "C", "C", "C", "C", "C", "C", "C", "C", "C", "C", "C", "C", "C", "C", "C", "C", "C", "C", "C", "C", "C", "C", "C", "C", "C", "C", "C", "C", "C", "C", "C", "C", "C", "C", "C", "C", "C", "C", "C", "C", "C", "C", "C", "C", "C", "C", "C", "C", "C", "C", "C", "C", "C", "C", "C", "C", "C", "C", "C", "C", "C", "C", "C", "C", "C", "C", "C", "C", "C", "C", "C", "C", "C", "C", "C", "C", "C", "C", "C", "C", "C", "C", "C", "C", "C", "C", "C", "C", "C", "C", "C", "C", "C", "C", "C", "C", "C", "C", "C", "C", "C", "C", "C", "C", "C", "C", "C", "C", "C", "C", "C", "C", "C", "C", "C", "C", "C", "C", "C", "C", "C", "C", "C", "C", "C", "C", "C", "C", "C", "C", "C", "C", "C", "C", "C", "V", "V", "Pd", "Pd", "V", "Pd", "Pd", "Pd", "Pd", "V", "Pd", "Pd", "Pd", "Pd", "Pd", "Pd", "V", "V", "Pd", "Pd", "Pd", "Pd", "Pd", "Pd", "V", "V", "Pd", "Pd", "Pd", "Pd", "Pd", "Pd", "V", "V", "Pd", "Pd"], "cartesian_positions_angstrom": [[-0.267, 5.604, -12.644], [-1.803, 2.691, -12.14], [-6.495, 1.438, -12.117], [-4.991, 5.028, -11.969], [-3.73, 0.776, -11.721], [-1.109, 0.166, -11.267], [0.347, 3.741, -10.952], [-2.965, 6.769, -10.216], [-4.913, 2.686, -10.198], [-2.481, 4.307, -10.151], [-0.385, 6.01, -9.832], [-2.538, 1.797, -9.678], [-5.222, 5.305, -9.578], [0.167, 1.671, -9.625], [-1.242, 4.39, -8.216], [-0.0, 3.509, -8.203], [-5.032, 0.095, -8.198], [-2.518, 3.595, -8.174], [-5.027, 3.589, -8.203], [2.509, 7.122, -8.181], [1.234, 4.384, -8.145], [-3.772, 4.44, -8.179], [-2.521, 0.02, -8.098], [-1.264, 0.85, -8.101], [-3.738, 0.862, -8.099], [-6.301, 0.88, -8.112], [-2.503, 6.226, -6.978], [-1.253, 5.333, -6.968], [-5.04, 2.664, -6.942], [-3.774, 1.81, -6.925], [-2.515, 2.668, -6.93], [-0.003, 2.67, -6.911], [0.006, 6.191, -6.92], [-3.761, 5.362, -6.953], [1.255, 5.32, -6.919], [-1.257, 1.789, -6.908], [-5.037, 6.214, -6.924], [-6.305, 1.793, -6.908], [-2.523, 3.568, -5.671], [-1.27, 4.45, -5.675], [-2.512, 7.12, -5.679], [-5.034, 3.569, -5.679], [-0.01, 3.563, -5.66], [-3.776, 0.888, -5.663], [0.005, 7.122, -5.663], [-3.774, 4.46, -5.676], [-7.546, -0.004, -5.663], [1.256, 4.443, -5.655], [-6.284, 0.894, -5.656], [-1.251, 0.89, -5.652], [-2.521, 2.671, -4.408], [-1.255, 5.342, -4.412], [-2.512, 6.227, -4.412], [-3.779, 1.78, -4.406], [-5.035, 6.226, -4.404], [0.002, 6.232, -4.407], [-3.773, 5.343, -4.411], [1.258, 5.338, -4.404], [-5.032, 2.674, -4.413], [0.0, 2.672, -4.403], [-6.29, 1.782, -4.4], [-1.26, 1.782, -4.399], [-2.518, 0.0, -3.147], [-1.259, 4.451, -3.147], [-2.518, 3.561, -3.147], [-3.777, 0.89, -3.147], [-7.553, 0.0, -3.147], [1.259, 4.451, -3.147], [0.0, 3.561, -3.147], [-1.259, 0.89, -3.147], [-5.036, 0.0, -3.147], [-3.777, 4.451, -3.147], [-5.036, 3.561, -3.147], [-6.294, 0.89, -3.147], [-1.259, 1.78, -1.888], [0.0, 6.231, -1.888], [-1.259, 5.341, -1.888], [-2.518, 2.67, -1.888], [-6.294, 1.78, -1.888], [-5.036, 6.231, -1.888], [1.259, 5.341, -1.888], [0.0, 2.67, -1.888], [-3.777, 1.78, -1.888], [-2.518, 6.231, -1.888], [-3.777, 5.341, -1.888], [-5.036, 2.67, -1.888], [0.0, 3.561, -0.629], [-1.259, 0.89, -0.629], [-2.518, 0.0, -0.629], [-1.259, 4.451, -0.629], [-5.036, 3.561, -0.629], [-6.294, 0.89, -0.629], [0.0, 0.0, -0.629], [1.259, 4.451, -0.629], [-2.518, 3.561, -0.629], [-3.777, 0.89, -0.629], [-5.036, 0.0, -0.629], [-3.777, 4.451, -0.629], [1.259, 5.341, 0.629], [0.0, 2.67, 0.629], [-1.259, 1.78, 0.629], [0.0, 6.231, 0.629], [-3.777, 5.341, 0.629], [-5.036, 2.67, 0.629], [-6.294, 1.78, 0.629], [-5.036, 6.231, 0.629], [-1.259, 5.341, 0.629], [-2.518, 2.67, 0.629], [-3.777, 1.78, 0.629], [-2.518, 6.231, 0.629], [-7.553, 0.0, 1.888], [1.259, 4.451, 1.888], [0.0, 3.561, 1.888], [-1.259, 0.89, 1.888], [-5.036, 0.0, 1.888], [-3.777, 4.451, 1.888], [-5.036, 3.561, 1.888], [-6.294, 0.89, 1.888], [-2.518, 0.0, 1.888], [-1.259, 4.451, 1.888], [-2.518, 3.561, 1.888], [-3.777, 0.89, 1.888], [-6.294, 1.78, 3.147], [-5.036, 6.231, 3.147], [1.259, 5.341, 3.147], [0.0, 2.67, 3.147], [-3.777, 1.78, 3.147], [-2.518, 6.231, 3.147], [-3.777, 5.341, 3.147], [-5.036, 2.67, 3.147], [-1.259, 1.78, 3.147], [0.0, 6.231, 3.147], [-1.259, 5.341, 3.147], [-2.518, 2.67, 3.147], [-7.554, 0.0, 4.397], [-6.299, 0.896, 4.403], [-0.001, 3.564, 4.398], [-2.525, -0.003, 4.404], [-1.261, 0.888, 4.403], [-5.041, 0.004, 4.402], [1.262, 4.447, 4.401], [-3.78, 4.441, 4.41], [-2.525, 3.555, 4.413], [-1.263, 4.44, 4.412], [-3.783, 0.888, 4.418], [-5.034, 3.558, 4.417], [-0.001, 6.214, 5.652], [-5.042, 6.224, 5.651], [0.005, 2.687, 5.661], [-1.257, 1.795, 5.661], [1.257, 5.344, 5.649], [-6.296, 1.822, 5.661], [-2.531, 2.649, 5.69], [-3.788, 5.342, 5.67], [-2.528, 6.199, 5.661], [-1.265, 5.339, 5.68], [-5.038, 2.676, 5.709], [-3.789, 1.783, 5.716], [-2.52, 0.008, 6.854], [-6.298, 0.868, 6.836], [-5.081, 0.025, 6.836], [-0.003, 0.04, 6.843], [0.015, 3.625, 6.886], [-2.534, 3.568, 6.918], [-1.259, 0.889, 6.92], [-3.786, 4.418, 6.915], [-1.279, 4.418, 6.944], [-3.788, 0.794, 6.938], [1.249, 4.501, 6.94], [-5.06, 3.621, 6.956], [1.082, 6.336, 8.367], [-1.077, 2.707, 8.32], [-3.764, 6.21, 8.416], [-5.922, 1.992, 8.572], [-3.844, 3.698, 8.89], [-1.387, 5.324, 8.938], [-3.338, 1.244, 8.958], [0.903, 4.266, 9.693], [-0.15, 0.713, 10.016], [-5.082, 0.109, 10.461], [-1.307, 2.977, 10.709], [0.196, 6.568, 10.855], [-4.485, 5.298, 10.872], [-6.024, 2.405, 11.382], [-3.439, 1.706, 11.73], [-1.963, 5.221, 11.898], [0.527, 4.478, 12.359], [-0.742, 1.01, 12.459], [-4.235, 3.843, 13.088], [-5.751, 0.193, 12.86], [-1.655, 3.035, 13.424], [-0.507, 6.88, 13.513], [-6.574, 2.447, 14.061], [-5.473, 6.052, 13.802], [-2.643, 5.355, 14.51], [-4.036, 1.766, 14.563], [-0.103, 4.673, 15.015], [-1.2, 1.072, 15.279], [-5.021, 4.086, 15.652], [-6.165, 0.239, 15.564], [-2.442, 3.282, 15.988], [-0.924, 6.931, 16.215], [1.61, 6.108, 16.62], [0.352, 2.646, 16.721], [-3.242, 5.413, 17.354], [-4.716, 1.901, 17.18]]}}, {"contact_face": "(103)", "contact_strains_percent": [5.6, -4.4], "area_angstrom2": 53.8, "formula": "C168Pd36V15", "electron_barrier_eV": 4.09, "hole_barrier_eV": 1.21, "interface_energy_J_per_m2": 4.05, "k_mesh": [4, 4, 1], "largest_force_eV_per_angstrom": 0.337, "relaxation_settled": true, "thickest_mixed_layer_angstrom": 0.0, "contact_atoms": 51, "contact_atoms_over_3.6_angstrom_from_the_semiconductors": 32, "structure_from_the_learned_potential": {"lattice_angstrom": [[2.518, 7.121, 0.0], [-7.553, 0.0, 0.0], [3.432, 2.156, 31.927]], "species": ["Pd", "Pd", "Pd", "Pd", "V", "V", "Pd", "Pd", "Pd", "Pd", "Pd", "V", "Pd", "V", "V", "C", "C", "C", "C", "C", "C", "C", "C", "C", "C", "C", "C", "C", "C", "C", "C", "C", "C", "C", "C", "C", "C", "C", "C", "C", "C", "C", "C", "C", "C", "C", "C", "C", "C", "C", "C", "C", "C", "C", "C", "C", "C", "C", "C", "C", "C", "C", "C", "C", "C", "C", "C", "C", "C", "C", "C", "C", "C", "C", "C", "C", "C", "C", "C", "C", "C", "C", "C", "C", "C", "C", "C", "C", "C", "C", "C", "C", "C", "C", "C", "C", "C", "C", "C", "C", "C", "C", "C", "C", "C", "C", "C", "C", "C", "C", "C", "C", "C", "C", "C", "C", "C", "C", "C", "C", "C", "C", "C", "C", "C", "C", "C", "C", "C", "C", "C", "C", "C", "C", "C", "C", "C", "C", "C", "C", "C", "C", "C", "C", "C", "C", "C", "C", "C", "C", "C", "C", "C", "C", "C", "C", "C", "C", "C", "C", "C", "C", "C", "C", "C", "C", "C", "C", "C", "C", "C", "C", "C", "C", "C", "C", "C", "C", "C", "C", "C", "C", "C", "V", "V", "Pd", "Pd", "V", "Pd", "Pd", "Pd", "Pd", "Pd", "V", "Pd", "Pd", "Pd", "Pd", "Pd", "V", "V", "Pd", "Pd", "Pd", "Pd", "Pd", "Pd", "V", "V", "Pd", "Pd", "Pd", "Pd", "Pd", "Pd", "V", "V", "Pd", "Pd"], "cartesian_positions_angstrom": [[-1.329, 4.428, -11.58], [-5.14, 4.299, -11.188], [-7.428, -0.004, -11.091], [-3.671, 0.207, -11.017], [0.287, 2.772, -10.623], [-3.256, 2.782, -10.53], [0.503, 5.702, -10.01], [-2.98, 5.633, -9.993], [-1.421, 1.215, -9.008], [-6.097, 1.035, -8.908], [-1.26, 4.077, -8.75], [-4.978, 5.935, -8.676], [-6.198, 3.707, -8.491], [-1.231, 7.088, -8.418], [-3.654, 3.255, -8.43], [-3.776, 5.375, -6.94], [-1.265, 1.842, -6.944], [-1.26, 5.37, -6.918], [1.261, 5.404, -6.918], [-0.027, 6.213, -6.907], [-3.776, 1.754, -6.914], [-2.497, 6.206, -6.906], [-6.297, 1.803, -6.905], [0.006, 2.633, -6.899], [-5.037, 2.618, -6.864], [-2.529, 2.625, -6.863], [-5.029, 6.209, -6.807], [-1.267, 0.891, -5.694], [-1.262, 4.436, -5.679], [-3.781, 4.446, -5.686], [-0.0, 3.577, -5.682], [1.254, 4.455, -5.678], [-6.294, 0.874, -5.676], [-2.517, 0.005, -5.666], [-2.525, 3.568, -5.668], [-5.042, 3.576, -5.666], [-2.519, 7.127, -5.664], [-0.008, 0.03, -5.655], [-3.778, 0.874, -5.659], [-1.262, 1.788, -4.41], [-1.263, 5.344, -4.405], [-3.778, 5.341, -4.411], [-0.001, 2.669, -4.406], [0.0, 6.229, -4.406], [-6.295, 1.782, -4.407], [-5.038, 2.675, -4.404], [1.261, 5.345, -4.404], [-2.523, 6.231, -4.408], [-2.522, 2.677, -4.404], [-5.034, 6.238, -4.399], [-3.78, 1.781, -4.402], [-2.518, 0.0, -3.147], [-1.259, 4.451, -3.147], [-2.518, 3.561, -3.147], [-3.777, 0.89, -3.147], [-7.553, 0.0, -3.147], [1.259, 4.451, -3.147], [0.0, 3.561, -3.147], [-1.259, 0.89, -3.147], [-5.036, 0.0, -3.147], [-3.777, 4.451, -3.147], [-5.036, 3.561, -3.147], [-6.294, 0.89, -3.147], [-1.259, 1.78, -1.888], [0.0, 6.231, -1.888], [-1.259, 5.341, -1.888], [-2.518, 2.67, -1.888], [-6.294, 1.78, -1.888], [-5.036, 6.231, -1.888], [1.259, 5.341, -1.888], [0.0, 2.67, -1.888], [-3.777, 1.78, -1.888], [-2.518, 6.231, -1.888], [-3.777, 5.341, -1.888], [-5.036, 2.67, -1.888], [0.0, 3.561, -0.629], [-1.259, 0.89, -0.629], [-2.518, 0.0, -0.629], [-1.259, 4.451, -0.629], [-5.036, 3.561, -0.629], [-6.294, 0.89, -0.629], [0.0, 0.0, -0.629], [1.259, 4.451, -0.629], [-2.518, 3.561, -0.629], [-3.777, 0.89, -0.629], [-5.036, 0.0, -0.629], [-3.777, 4.451, -0.629], [1.259, 5.341, 0.629], [0.0, 2.67, 0.629], [-1.259, 1.78, 0.629], [0.0, 6.231, 0.629], [-3.777, 5.341, 0.629], [-5.036, 2.67, 0.629], [-6.294, 1.78, 0.629], [-5.036, 6.231, 0.629], [-1.259, 5.341, 0.629], [-2.518, 2.67, 0.629], [-3.777, 1.78, 0.629], [-2.518, 6.231, 0.629], [-7.553, 0.0, 1.888], [1.259, 4.451, 1.888], [0.0, 3.561, 1.888], [-1.259, 0.89, 1.888], [-5.036, 0.0, 1.888], [-3.777, 4.451, 1.888], [-5.036, 3.561, 1.888], [-6.294, 0.89, 1.888], [-2.518, 0.0, 1.888], [-1.259, 4.451, 1.888], [-2.518, 3.561, 1.888], [-3.777, 0.89, 1.888], [-6.294, 1.78, 3.147], [-5.036, 6.231, 3.147], [1.259, 5.341, 3.147], [0.0, 2.67, 3.147], [-3.777, 1.78, 3.147], [-2.518, 6.231, 3.147], [-3.777, 5.341, 3.147], [-5.036, 2.67, 3.147], [-1.259, 1.78, 3.147], [0.0, 6.231, 3.147], [-1.259, 5.341, 3.147], [-2.518, 2.67, 3.147], [-2.514, 3.558, 4.404], [-1.26, 4.457, 4.411], [-2.517, -0.004, 4.407], [-1.259, 0.89, 4.407], [-7.553, -0.002, 4.408], [-3.776, 0.89, 4.406], [-3.772, 4.449, 4.401], [-5.035, 3.565, 4.4], [-5.039, 0.006, 4.397], [-0.002, 3.565, 4.404], [1.258, 4.452, 4.406], [-6.298, 0.894, 4.407], [-2.516, 2.668, 5.662], [-1.253, 1.783, 5.668], [-2.525, 6.233, 5.651], [-5.037, 2.673, 5.658], [-3.778, 5.334, 5.664], [0.006, 2.674, 5.663], [-1.264, 5.342, 5.676], [-5.031, 6.233, 5.67], [-0.001, 6.226, 5.664], [1.262, 5.344, 5.666], [-6.294, 1.778, 5.672], [-3.778, 1.78, 5.668], [-2.521, 3.56, 6.915], [-2.511, 7.117, 6.916], [-3.787, 4.445, 6.925], [-1.269, 0.884, 6.926], [-1.255, 4.439, 6.928], [-5.044, 7.124, 6.929], [-5.042, 3.552, 6.927], [-0.0, 7.105, 6.924], [0.009, 3.56, 6.928], [-6.292, 0.88, 6.927], [-3.772, 0.884, 6.93], [1.264, 4.452, 6.931], [-2.52, 2.663, 8.172], [-3.778, 5.362, 8.178], [-2.512, 6.234, 8.18], [-5.036, 6.223, 8.185], [-5.034, 2.654, 8.184], [-3.773, 1.791, 8.191], [-0.01, 2.655, 8.197], [0.004, 6.205, 8.194], [-6.298, 1.8, 8.187], [-1.259, 1.784, 8.197], [-1.265, 5.361, 8.189], [1.262, 5.341, 8.217], [-2.509, 0.04, 9.347], [-2.55, 3.601, 9.371], [-0.034, 3.606, 9.4], [-1.283, 4.412, 9.397], [-5.033, 0.027, 9.417], [-6.274, 0.859, 9.409], [-5.032, 3.568, 9.424], [-7.523, 0.017, 9.43], [-3.794, 4.459, 9.434], [-1.248, 0.846, 9.44], [-3.752, 0.866, 9.443], [1.25, 4.385, 9.46], [-3.745, 6.237, 10.885], [-3.624, 2.932, 10.994], [-5.957, 2.147, 11.139], [-0.952, 2.583, 11.136], [-2.499, 0.516, 11.212], [-1.358, 5.249, 11.358], [1.372, 5.27, 11.392], [-4.692, 0.353, 12.637], [-0.022, 0.492, 12.613], [-3.808, 4.549, 12.756], [-0.028, 3.841, 13.085], [0.155, 6.626, 13.511], [-2.186, 2.267, 13.538], [-5.796, 2.378, 13.861], [-5.645, 5.058, 14.558], [-1.832, 5.106, 14.409], [-0.349, 0.662, 15.052], [-4.111, 0.629, 15.15], [-0.203, 3.331, 15.54], [-3.819, 3.432, 15.535], [0.062, 6.05, 16.162], [-3.63, 6.229, 15.978], [-5.902, 1.753, 16.583], [-2.145, 1.662, 16.504], [-5.66, 4.458, 17.128], [-1.926, 4.456, 17.145], [-0.428, 0.074, 17.707], [-4.221, 0.103, 17.83], [-0.212, 2.794, 18.223], [-3.91, 2.815, 18.166], [-3.668, 5.531, 18.694], [0.049, 5.516, 18.781], [-6.029, 1.147, 19.297], [-2.184, 1.159, 19.269], [-5.722, 3.835, 19.827], [-2.041, 3.874, 19.888]]}, "structure_relaxed_in_r2scan": {"lattice_angstrom": [[2.518, 7.121, 0.0], [-7.553, 0.0, 0.0], [3.41, 2.236, 31.83]], "species": ["Pd", "Pd", "Pd", "Pd", "V", "V", "Pd", "Pd", "Pd", "Pd", "Pd", "V", "Pd", "V", "V", "C", "C", "C", "C", "C", "C", "C", "C", "C", "C", "C", "C", "C", "C", "C", "C", "C", "C", "C", "C", "C", "C", "C", "C", "C", "C", "C", "C", "C", "C", "C", "C", "C", "C", "C", "C", "C", "C", "C", "C", "C", "C", "C", "C", "C", "C", "C", "C", "C", "C", "C", "C", "C", "C", "C", "C", "C", "C", "C", "C", "C", "C", "C", "C", "C", "C", "C", "C", "C", "C", "C", "C", "C", "C", "C", "C", "C", "C", "C", "C", "C", "C", "C", "C", "C", "C", "C", "C", "C", "C", "C", "C", "C", "C", "C", "C", "C", "C", "C", "C", "C", "C", "C", "C", "C", "C", "C", "C", "C", "C", "C", "C", "C", "C", "C", "C", "C", "C", "C", "C", "C", "C", "C", "C", "C", "C", "C", "C", "C", "C", "C", "C", "C", "C", "C", "C", "C", "C", "C", "C", "C", "C", "C", "C", "C", "C", "C", "C", "C", "C", "C", "C", "C", "C", "C", "C", "C", "C", "C", "C", "C", "C", "C", "C", "C", "C", "C", "C", "V", "V", "Pd", "Pd", "V", "Pd", "Pd", "Pd", "Pd", "Pd", "V", "Pd", "Pd", "Pd", "Pd", "Pd", "V", "V", "Pd", "Pd", "Pd", "Pd", "Pd", "Pd", "V", "V", "Pd", "Pd", "Pd", "Pd", "Pd", "Pd", "V", "V", "Pd", "Pd"], "cartesian_positions_angstrom": [[-1.317, 4.385, -11.526], [-5.169, 4.296, -11.248], [-7.427, -0.033, -11.036], [-3.707, 0.14, -10.964], [0.262, 2.706, -10.567], [-3.411, 2.69, -10.54], [0.505, 5.679, -9.962], [-2.998, 5.543, -9.963], [-1.448, 1.198, -8.991], [-6.035, 1.011, -8.901], [-1.23, 4.03, -8.695], [-4.961, 5.928, -8.717], [-6.113, 3.702, -8.491], [-1.211, 7.033, -8.36], [-3.617, 3.256, -8.383], [-3.775, 5.348, -6.926], [-1.258, 1.832, -6.932], [-1.264, 5.365, -6.954], [1.263, 5.359, -6.897], [0.01, 6.191, -6.889], [-3.773, 1.74, -6.914], [-2.533, 6.203, -6.894], [-6.29, 1.804, -6.9], [0.012, 2.622, -6.876], [-5.038, 2.614, -6.851], [-2.511, 2.622, -6.844], [-5.031, 6.181, -6.826], [-1.249, 0.87, -5.695], [-1.26, 4.44, -5.674], [-3.775, 4.43, -5.674], [-0.002, 3.566, -5.679], [1.26, 4.426, -5.674], [-6.299, 0.855, -5.681], [-2.507, -0.008, -5.674], [-2.516, 3.561, -5.656], [-5.031, 3.554, -5.66], [-2.525, 7.109, -5.67], [-0.0, 0.0, -5.671], [-3.776, 0.861, -5.66], [-1.262, 1.782, -4.418], [-1.256, 5.341, -4.415], [-3.778, 5.341, -4.41], [0.001, 2.66, -4.403], [0.005, 6.229, -4.4], [-6.29, 1.776, -4.417], [-5.029, 2.664, -4.396], [1.256, 5.334, -4.41], [-2.518, 6.224, -4.398], [-2.519, 2.67, -4.395], [-5.041, 6.225, -4.395], [-3.774, 1.771, -4.408], [-2.518, 0.0, -3.147], [-1.259, 4.451, -3.147], [-2.518, 3.561, -3.147], [-3.777, 0.89, -3.147], [-7.553, 0.0, -3.147], [1.259, 4.451, -3.147], [0.0, 3.561, -3.147], [-1.259, 0.89, -3.147], [-5.036, 0.0, -3.147], [-3.777, 4.451, -3.147], [-5.036, 3.561, -3.147], [-6.294, 0.89, -3.147], [-1.259, 1.78, -1.888], [0.0, 6.231, -1.888], [-1.259, 5.341, -1.888], [-2.518, 2.67, -1.888], [-6.294, 1.78, -1.888], [-5.036, 6.231, -1.888], [1.259, 5.341, -1.888], [0.0, 2.67, -1.888], [-3.777, 1.78, -1.888], [-2.518, 6.231, -1.888], [-3.777, 5.341, -1.888], [-5.036, 2.67, -1.888], [0.0, 3.561, -0.629], [-1.259, 0.89, -0.629], [-2.518, 0.0, -0.629], [-1.259, 4.451, -0.629], [-5.036, 3.561, -0.629], [-6.294, 0.89, -0.629], [0.0, 0.0, -0.629], [1.259, 4.451, -0.629], [-2.518, 3.561, -0.629], [-3.777, 0.89, -0.629], [-5.036, 0.0, -0.629], [-3.777, 4.451, -0.629], [1.259, 5.341, 0.629], [0.0, 2.67, 0.629], [-1.259, 1.78, 0.629], [0.0, 6.231, 0.629], [-3.777, 5.341, 0.629], [-5.036, 2.67, 0.629], [-6.294, 1.78, 0.629], [-5.036, 6.231, 0.629], [-1.259, 5.341, 0.629], [-2.518, 2.67, 0.629], [-3.777, 1.78, 0.629], [-2.518, 6.231, 0.629], [-7.553, 0.0, 1.888], [1.259, 4.451, 1.888], [0.0, 3.561, 1.888], [-1.259, 0.89, 1.888], [-5.036, 0.0, 1.888], [-3.777, 4.451, 1.888], [-5.036, 3.561, 1.888], [-6.294, 0.89, 1.888], [-2.518, 0.0, 1.888], [-1.259, 4.451, 1.888], [-2.518, 3.561, 1.888], [-3.777, 0.89, 1.888], [-6.294, 1.78, 3.147], [-5.036, 6.231, 3.147], [1.259, 5.341, 3.147], [0.0, 2.67, 3.147], [-3.777, 1.78, 3.147], [-2.518, 6.231, 3.147], [-3.777, 5.341, 3.147], [-5.036, 2.67, 3.147], [-1.259, 1.78, 3.147], [0.0, 6.231, 3.147], [-1.259, 5.341, 3.147], [-2.518, 2.67, 3.147], [-2.516, 3.558, 4.405], [-1.258, 4.452, 4.408], [-2.516, 0.002, 4.405], [-1.257, 0.893, 4.407], [-7.554, -0.001, 4.405], [-3.778, 0.891, 4.406], [-3.775, 4.45, 4.406], [-5.036, 3.561, 4.405], [-5.035, -0.001, 4.405], [-0.0, 3.559, 4.407], [1.258, 4.45, 4.408], [-6.295, 0.888, 4.406], [-2.519, 2.67, 5.66], [-1.26, 1.782, 5.667], [-2.518, 6.23, 5.663], [-5.035, 2.67, 5.663], [-3.777, 5.341, 5.664], [0.002, 2.67, 5.668], [-1.257, 5.342, 5.67], [-5.034, 6.232, 5.664], [0.002, 6.232, 5.666], [1.26, 5.343, 5.669], [-6.294, 1.779, 5.664], [-3.777, 1.778, 5.667], [-2.52, 3.562, 6.913], [-2.516, 7.119, 6.92], [-3.778, 4.452, 6.923], [-1.26, 0.89, 6.927], [-1.258, 4.446, 6.928], [-5.04, 7.118, 6.924], [-5.035, 3.559, 6.921], [0.003, 7.119, 6.924], [0.006, 3.564, 6.927], [-6.295, 0.882, 6.925], [-3.775, 0.886, 6.926], [1.265, 4.45, 6.933], [-2.523, 2.67, 8.168], [-3.78, 5.353, 8.185], [-2.51, 6.233, 8.191], [-5.036, 6.228, 8.196], [-5.034, 2.661, 8.181], [-3.773, 1.793, 8.185], [-0.002, 2.652, 8.191], [0.003, 6.218, 8.206], [-6.29, 1.785, 8.182], [-1.258, 1.791, 8.193], [-1.259, 5.364, 8.196], [1.258, 5.348, 8.214], [-2.506, 0.062, 9.351], [-2.538, 3.597, 9.363], [-0.032, 3.596, 9.386], [-1.278, 4.404, 9.395], [-4.998, 0.031, 9.414], [-6.269, 0.868, 9.451], [-5.046, 3.567, 9.41], [-7.554, 0.027, 9.423], [-3.792, 4.453, 9.452], [-1.25, 0.87, 9.419], [-3.749, 0.892, 9.438], [1.247, 4.392, 9.447], [-3.744, 6.314, 10.884], [-3.598, 2.886, 10.978], [-5.988, 2.229, 11.096], [-1.002, 2.616, 11.086], [-2.478, 0.559, 11.246], [-1.369, 5.314, 11.312], [1.4, 5.352, 11.319], [-4.655, 0.449, 12.546], [-0.045, 0.576, 12.591], [-3.874, 4.524, 12.688], [-0.019, 3.86, 12.997], [0.14, 6.633, 13.473], [-2.233, 2.305, 13.513], [-5.753, 2.423, 13.822], [-5.651, 5.104, 14.533], [-1.886, 5.141, 14.3], [-0.362, 0.667, 14.999], [-4.168, 0.617, 15.093], [-0.243, 3.338, 15.443], [-3.819, 3.494, 15.513], [-0.007, 6.043, 16.115], [-3.636, 6.23, 15.962], [-5.941, 1.775, 16.518], [-2.201, 1.645, 16.428], [-5.701, 4.46, 17.066], [-1.934, 4.488, 17.083], [-0.46, 0.096, 17.653], [-4.26, 0.126, 17.776], [-0.266, 2.816, 18.154], [-3.959, 2.82, 18.118], [-3.718, 5.535, 18.652], [0.045, 5.549, 18.737], [-6.047, 1.209, 19.235], [-2.228, 1.187, 19.212], [-5.773, 3.873, 19.828], [-2.08, 3.896, 19.842]]}}], "notes_on_the_results": {"notes": ["the search could add or remove atoms at the chemical potentials given, as if from a reservoir, and the interface energy includes what that gained; had the two crystals been their only source, with pure elements left over, the same cells would give 4.12 J/m², or less if those elements reacted in turn"]}, "run_times": ["structure search with the learned potential PET-MAD, 4 runs (206 to 219 atoms): 1,200 to 1,735 s each on 16 vCPUs (AMD EPYC, Intel Xeon).", "r²SCAN relaxation in our DFT code, 4 runs (206 to 219 atoms): 471 to 825 s each on 16 vCPUs (AMD EPYC).", "r²SCAN single point in our DFT code (212 atoms): 1,934 s on 16 vCPUs (AMD EPYC).", "r²SCAN single point in our DFT code, 3 runs (206 to 219 atoms): 202 to 238 s each on 16 vCPUs (AMD EPYC, Intel Xeon)."]}